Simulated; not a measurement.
{"formula": "V3Mn2Rh", "space_group": "P4/mmm", "property": "orbital make-up of the electronic states", "method": {"name": "r²SCAN, with Löwdin's projections of the states", "program": "our DFT code", "known_error": "In our tests on 61 crystals, our DFT code and VASP agreed within 0.05 eV on a centre and 1 point on a share nine times in ten, but another choice of orbitals often changes a share by 10 to 60% of itself, and typically moves a centre by 0.1 eV, or by 0.3 for an early metal's d and 0.7 for a metal's p."}, "notes": ["Our DFT code projects the states on free atoms' orbitals, made orthogonal by Löwdin's method, and our own script averages over energy, so counts and shares are approximate.", "A shell's centre is the mean energy of the middle 80% of its filled states, over all its element's atoms, and its marks are the means around their 10% and 90% points. Its count includes its share of the bonds, so a formally empty shell has one too.", "Energies are from the Fermi level, and states are counted down to −12 eV, or −17 for V 3d. A shell may have gaps between its marks, so its centre is a mean and needn't be a level. Weight in a distant band can pull a mark far out, and the centre too.", "Densities of states are of both spins, and are converged to about 5%, except beside narrow peaks and in dips. Those at the Fermi level are averaged over about 0.1 eV, so beside a steep edge they take in its tail.", "The rest of the states lies in shells that aren't named, such as most elements' outer s, or in no orbital, as between the atoms. Most metals' empty p shells aren't projected on, so their neighbours' counts and shares take in part of that weight.", "The remaining notes are on the crystal's structure and ground state.", "r²SCAN can give a metal moments that are too large, or that the real one lacks, and can choose the wrong order.", "r²SCAN's large moments on V made several metals' volumes over 5% too large in our tests."], "structure": {"cell": {"a": 2.973, "c": 9.171}, "sites": [["V", "1a", 0, 0, 0], ["V", "2g", 0, 0, 0.3259], ["Mn", "2h", 0.5, 0.5, 0.1623], ["Rh", "1d", 0.5, 0.5, 0.5]], "relaxed_in": "r²SCAN", "starting_structure": "a calculated one from the Alexandria database"}, "values": {"filled_shells": {"V 3d": {"electrons_per_atom": 3.9, "centre_eV": -2.14, "lower_mark_eV": -4.2, "upper_mark_eV": -0.5}, "Mn 3d": {"electrons_per_atom": 5.8, "centre_eV": -2.67, "lower_mark_eV": -4.0, "upper_mark_eV": -1.2}, "Rh 4d": {"electrons_per_atom": 8.3, "centre_eV": -3.55, "lower_mark_eV": -5.0, "upper_mark_eV": -1.6}}, "states_at_the_fermi_level_per_eV_per_atom": 0.62, "mean_states_per_eV_per_atom_in_ranges_from_the_fermi_level": {"−1.5 to 0 eV": 0.83, "−0.3 to 0 eV": 0.68, "0 to 0.3 eV": 0.75, "0 to 1.5 eV": 1.07}, "shares_at_the_fermi_level_percent": {"V 3d": 50, "Mn 3d": 21, "Rh 4d": 12, "the rest": 16}, "states_at_the_fermi_level_per_eV_per_atom_of_its_element": {"V 3d": 0.62, "Mn 3d": 0.4, "Rh 4d": 0.45}}, "ground_state": {"method": "r²SCAN", "program": "our DFT code", "energy_above_hull_meV_per_atom": 60, "magnetic_order": "ferrimagnetic"}, "notes_on_the_results": {"notes": ["Within 1.5 eV of the Fermi level the density of states, per eV and atom and averaged over about 0.1 eV, is highest (1.61) at the upper end of that range. Within 1.5 eV of the Fermi level it is lowest (0.57) at −0.65 eV."]}, "run_times": {"this_property": ["Our DFT code, r²SCAN single point with density of states (6 atoms, 576 k-points, 3,388-point k-mesh for the density of states, spin-polarised): 28 s on 16 vCPUs (AMD EPYC)."]}}